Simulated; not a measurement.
{"material": "amorphous Al₀.₆Dy₀.₄O₁.₅ on 4H-SiC", "family": "amorphous insulators on GaN and silicon carbide", "design": {"channel": "4H-SiC", "host": "Al", "guest": "Dy", "share": 0.4, "nitrogen": 0}, "what": "one periodic stack of amorphous Al₀.₆Dy₀.₄O₁.₅ and 4H-SiC(0001), with two interfaces", "formula": "Al24Dy16C120H24O72Si120", "method": "Quenched from the melt with the learned potential PET-MAD, and partly relaxed in r²SCAN (our DFT code) with the channel's inner planes held. The barriers use this stack's line-up, HSE06 edges for the channel, and dielectric-dependent PBE0 edges for the vibrating glass. The channel is two mirrored halves, whose backs are capped with hydrogen and face each other across a gap.", "check_against_measurements": {"summary": "Barriers for holes were compared with 18 photoemission values from three groups, mostly of simple oxides on GaN. A change of insulator within one group's values was 0.63 eV off, against 1.03 eV for predicting no change, but among the metal oxides alone it was hardly better than predicting no change. Barriers for electrons failed the same check (1.6 eV off, no better than no change), and oxynitrides, the interface's own dipole and the other properties are unchecked.", "properties": {"barrier for holes": {"bar": "missed, with an error in a change of 0.63 eV, where 0.5 was allowed and predicting no change gives 1.03", "least_change_taken_as_resolved": "0.65 eV"}}, "failed": {"barrier for electrons": "an error in a change of 1.63 eV, against a bar of 0.50 and 1.60 for predicting no change"}}, "known_limit": "Against 12 measured cases on GaN and SiC, ten of this method's conduction edges were within about 0.8 eV, as often high as low. MgO's was about 3 eV too low, and that of an oxide of Al and Ti 1.5 eV too high. So a change in the barrier for electrons between insulators was no better than predicting none. Where our DFT code holds a lanthanide's 4f shell in the core, it uses pslibrary's PAW files with an added f projector. That projector was set by agreement with VASP, so a repeat in VASP isn't wholly independent.", "caveats": ["The learned potential treated Dy as Y. DFT has Dy with its 4f shell in the core, so the edges leave out any 4f levels.", "By our own rule, a cell is partly crystallised if its cations' strongest Bragg peak is over half a perfect crystal's. Glassy ones have 0.15 to 0.4 of it, and some lie between.", "The hybrid's gaps of these glasses can miss those of real films by about 2 eV either way. Silica's is 9.9 eV against a measured 8.9 (Afanas'ev and Stesmans, 2000), and MgO's barriers on GaN are 2.3 eV for holes and 0.1 for electrons, against a measured 1.2 and 2.8 (Supardan and colleagues, 2019)."], "against_photoemission": "This very pair wasn't compared. In the check's Al₂O₃ on 4H-SiC, the insulator's conduction edge over the channel's valence edge is 0.82 eV below one group's measured value, and the barrier for holes is 0.71 eV above one group's measured value. This design may miss by another amount.", "quench_ps": 13.8, "partly_crystallised": false, "strongest_bragg_peak_of_the_cations": 0.252, "barriers_ev": {"electrons": 0.913, "holes": 2.476}, "r2scan_gap_at_one_k_point_ev": 2.686, "largest_force_left_ev_angstrom": 0.122, "structure_from_learned_potential": {"lattice_angstrom": [[9.228, 5.328, 0.0], [-9.228, 5.328, 0.0], [0.0, 0.0, 43.815]], "sites_fractional": [["Si", 0.0047, 0.5088, 0.6258], ["Si", 0.169, 0.8413, 0.6244], ["Si", 0.0002, 0.0035, 0.6262], ["Si", 0.1702, 0.3329, 0.6268], ["Si", 0.3295, 0.6694, 0.6259], ["Si", 0.3343, 0.1693, 0.626], ["Si", 0.5047, 0.5058, 0.6261], ["Si", 0.6755, 0.8388, 0.6261], ["Si", 0.5033, 0.0071, 0.6241], ["Si", 0.6701, 0.3411, 0.6239], ["Si", 0.8374, 0.6742, 0.6247], ["Si", 0.8308, 0.1698, 0.6253], ["C", 0.1676, 0.6723, 0.6105], ["C", 0.3368, 0.0056, 0.6107], ["C", 0.1684, 0.1684, 0.6115], ["C", 0.3342, 0.5032, 0.6126], ["C", 0.5028, 0.836, 0.6129], ["C", 0.5003, 0.3368, 0.6115], ["C", 0.6689, 0.6713, 0.6109], ["C", 0.8357, 0.0058, 0.6111], ["C", 0.6683, 0.1721, 0.61], ["C", 0.8378, 0.5059, 0.6108], ["C", 0.0028, 0.8401, 0.6106], ["C", 0.0028, 0.3376, 0.6131], ["Si", 0.1664, 0.6673, 0.5677], ["Si", 0.3338, 0.0012, 0.5677], ["Si", 0.1669, 0.1668, 0.5683], ["Si", 0.3333, 0.5004, 0.5687], ["Si", 0.5005, 0.8334, 0.5685], ["Si", 0.4996, 0.3337, 0.5681], ["Si", 0.6669, 0.6675, 0.568], ["Si", 0.8337, 0.0008, 0.568], ["Si", 0.667, 0.1674, 0.5674], ["Si", 0.8345, 0.5011, 0.5679], ["Si", 0.0004, 0.8347, 0.5679], ["Si", 0.0006, 0.334, 0.5687], ["C", 0.1667, 0.5, 0.5537], ["C", 0.3333, 0.8333, 0.5537], ["C", 0.1667, 1.0, 0.5537], ["C", 0.3333, 0.3333, 0.5537], ["C", 0.5, 0.6667, 0.5537], ["C", 0.5, 0.1667, 0.5537], ["C", 0.6667, 0.5, 0.5537], ["C", 0.8333, 0.8333, 0.5537], ["C", 0.6667, 1.0, 0.5537], ["C", 0.8333, 0.3333, 0.5537], ["C", 0.0, 0.6667, 0.5537], ["C", 0.0, 0.1667, 0.5537], ["Si", 0.1667, 0.5, 0.5105], ["Si", 0.3333, 0.8333, 0.5105], ["Si", 0.1667, 1.0, 0.5105], ["Si", 0.3333, 0.3333, 0.5105], ["Si", 0.5, 0.6667, 0.5105], ["Si", 0.5, 0.1667, 0.5105], ["Si", 0.6667, 0.5, 0.5105], ["Si", 0.8333, 0.8333, 0.5105], ["Si", 0.6667, 1.0, 0.5105], ["Si", 0.8333, 0.3333, 0.5105], ["Si", 0.0, 0.6667, 0.5105], ["Si", 0.0, 0.1667, 0.5105], ["C", 0.1667, 0.6667, 0.4961], ["C", 0.3333, 0.0, 0.4961], ["C", 0.1667, 0.1667, 0.4961], ["C", 0.3333, 0.5, 0.4961], ["C", 0.5, 0.8333, 0.4961], ["C", 0.5, 0.3333, 0.4961], ["C", 0.6667, 0.6667, 0.4961], ["C", 0.8333, 0.0, 0.4961], ["C", 0.6667, 0.1667, 0.4961], ["C", 0.8333, 0.5, 0.4961], ["C", 0.0, 0.8333, 0.4961], ["C", 0.0, 0.3333, 0.4961], ["Si", 0.1667, 0.6667, 0.453], ["Si", 0.3333, 0.0, 0.453], ["Si", 0.1667, 0.1667, 0.453], ["Si", 0.3333, 0.5, 0.453], ["Si", 0.5, 0.8333, 0.453], ["Si", 0.5, 0.3333, 0.453], ["Si", 0.6667, 0.6667, 0.453], ["Si", 0.8333, 0.0, 0.453], ["Si", 0.6667, 0.1667, 0.453], ["Si", 0.8333, 0.5, 0.453], ["Si", 0.0, 0.8333, 0.453], ["Si", 0.0, 0.3333, 0.453], ["C", 1.0, 0.5, 0.4388], ["C", 0.1667, 0.8333, 0.4388], ["C", 0.0, 0.0, 0.4388], ["C", 0.1667, 0.3333, 0.4388], ["C", 0.3333, 0.6667, 0.4388], ["C", 0.3333, 0.1667, 0.4388], ["C", 0.5, 0.5, 0.4388], ["C", 0.6667, 0.8333, 0.4388], ["C", 0.5, 1.0, 0.4388], ["C", 0.6667, 0.3333, 0.4388], ["C", 0.8333, 0.6667, 0.4388], ["C", 0.8333, 0.1667, 0.4388], ["Si", 1.0, 0.5, 0.3956], ["Si", 0.1667, 0.8333, 0.3956], ["Si", 0.0, 0.0, 0.3956], ["Si", 0.1667, 0.3333, 0.3956], ["Si", 0.3333, 0.6667, 0.3956], ["Si", 0.3333, 0.1667, 0.3956], ["Si", 0.5, 0.5, 0.3956], ["Si", 0.6667, 0.8333, 0.3956], ["Si", 0.5, 1.0, 0.3956], ["Si", 0.6667, 0.3333, 0.3956], ["Si", 0.8333, 0.6667, 0.3956], ["Si", 0.8333, 0.1667, 0.3956], ["C", 0.1667, 0.6667, 0.3812], ["C", 0.3333, 0.0, 0.3812], ["C", 0.1667, 0.1667, 0.3812], ["C", 0.3333, 0.5, 0.3812], ["C", 0.5, 0.8333, 0.3812], ["C", 0.5, 0.3333, 0.3812], ["C", 0.6667, 0.6667, 0.3812], ["C", 0.8333, 0.0, 0.3812], ["C", 0.6667, 0.1667, 0.3812], ["C", 0.8333, 0.5, 0.3812], ["C", 0.0, 0.8333, 0.3812], ["C", 0.0, 0.3333, 0.3812], ["H", 0.1667, 0.6667, 0.3568], ["H", 0.3333, 0.0, 0.3568], ["H", 0.1667, 0.1667, 0.3568], ["H", 0.3333, 0.5, 0.3568], ["H", 0.5, 0.8333, 0.3568], ["H", 0.5, 0.3333, 0.3568], ["H", 0.6667, 0.6667, 0.3568], ["H", 0.8333, 0.0, 0.3568], ["H", 0.6667, 0.1667, 0.3568], ["H", 0.8333, 0.5, 0.3568], ["H", 0.0, 0.8333, 0.3568], ["H", 0.0, 0.3333, 0.3568], ["Si", 0.0016, 0.495, 0.9979], ["Si", 0.166, 0.8365, 0.9982], ["Si", 0.0011, 0.005, 0.9987], ["Si", 0.1768, 0.3385, 0.0004], ["Si", 0.3322, 0.6685, 0.9998], ["Si", 0.3428, 0.1696, 0.0003], ["Si", 0.5067, 0.5026, 0.0012], ["Si", 0.6607, 0.8297, 0.0006], ["Si", 0.4935, 0.9928, 0.0012], ["Si", 0.6693, 0.3332, 0.9986], ["Si", 0.8355, 0.6745, 0.9987], ["Si", 0.8288, 0.1622, 0.998], ["C", 0.1644, 0.6671, 0.0128], ["C", 0.3309, 0.9989, 0.0149], ["C", 0.171, 0.1687, 0.0131], ["C", 0.3383, 0.504, 0.0147], ["C", 0.4969, 0.8305, 0.0155], ["C", 0.5059, 0.336, 0.0146], ["C", 0.6693, 0.6682, 0.0151], ["C", 0.8323, 0.9995, 0.0132], ["C", 0.6656, 0.165, 0.0134], ["C", 0.8365, 0.5025, 0.012], ["C", 0.002, 0.8387, 0.0132], ["C", 0.0012, 0.3291, 0.0127], ["Si", 0.166, 0.667, 0.0568], ["Si", 0.3323, 0.9993, 0.0576], ["Si", 0.1671, 0.1667, 0.0571], ["Si", 0.3343, 0.5009, 0.0577], ["Si", 0.4991, 0.8325, 0.0579], ["Si", 0.5014, 0.3338, 0.0576], ["Si", 0.6673, 0.6669, 0.0577], ["Si", 0.8334, 0.0002, 0.057], ["Si", 0.6667, 0.1666, 0.057], ["Si", 0.834, 0.5006, 0.0564], ["Si", 0.0004, 0.8345, 0.0569], ["Si", 0.9999, 0.3323, 0.0568], ["C", 0.1667, 0.5, 0.0717], ["C", 0.3333, 0.8333, 0.0717], ["C", 0.1667, 1.0, 0.0717], ["C", 0.3333, 0.3333, 0.0717], ["C", 0.5, 0.6667, 0.0717], ["C", 0.5, 0.1667, 0.0717], ["C", 0.6667, 0.5, 0.0717], ["C", 0.8333, 0.8333, 0.0717], ["C", 0.6667, 1.0, 0.0717], ["C", 0.8333, 0.3333, 0.0717], ["C", 0.0, 0.6667, 0.0717], ["C", 0.0, 0.1667, 0.0717], ["Si", 0.1667, 0.5, 0.1149], ["Si", 0.3333, 0.8333, 0.1149], ["Si", 0.1667, 1.0, 0.1149], ["Si", 0.3333, 0.3333, 0.1149], ["Si", 0.5, 0.6667, 0.1149], ["Si", 0.5, 0.1667, 0.1149], ["Si", 0.6667, 0.5, 0.1149], ["Si", 0.8333, 0.8333, 0.1149], ["Si", 0.6667, 1.0, 0.1149], ["Si", 0.8333, 0.3333, 0.1149], ["Si", 0.0, 0.6667, 0.1149], ["Si", 0.0, 0.1667, 0.1149], ["C", 0.1667, 0.6667, 0.1293], ["C", 0.3333, 0.0, 0.1293], ["C", 0.1667, 0.1667, 0.1293], ["C", 0.3333, 0.5, 0.1293], ["C", 0.5, 0.8333, 0.1293], ["C", 0.5, 0.3333, 0.1293], ["C", 0.6667, 0.6667, 0.1293], ["C", 0.8333, 0.0, 0.1293], ["C", 0.6667, 0.1667, 0.1293], ["C", 0.8333, 0.5, 0.1293], ["C", 0.0, 0.8333, 0.1293], ["C", 0.0, 0.3333, 0.1293], ["Si", 0.1667, 0.6667, 0.1724], ["Si", 0.3333, 0.0, 0.1724], ["Si", 0.1667, 0.1667, 0.1724], ["Si", 0.3333, 0.5, 0.1724], ["Si", 0.5, 0.8333, 0.1724], ["Si", 0.5, 0.3333, 0.1724], ["Si", 0.6667, 0.6667, 0.1724], ["Si", 0.8333, 0.0, 0.1724], ["Si", 0.6667, 0.1667, 0.1724], ["Si", 0.8333, 0.5, 0.1724], ["Si", 0.0, 0.8333, 0.1724], ["Si", 0.0, 0.3333, 0.1724], ["C", 1.0, 0.5, 0.1866], ["C", 0.1667, 0.8333, 0.1866], ["C", 0.0, 0.0, 0.1866], ["C", 0.1667, 0.3333, 0.1866], ["C", 0.3333, 0.6667, 0.1866], ["C", 0.3333, 0.1667, 0.1866], ["C", 0.5, 0.5, 0.1866], ["C", 0.6667, 0.8333, 0.1866], ["C", 0.5, 1.0, 0.1866], ["C", 0.6667, 0.3333, 0.1866], ["C", 0.8333, 0.6667, 0.1866], ["C", 0.8333, 0.1667, 0.1866], ["Si", 1.0, 0.5, 0.2299], ["Si", 0.1667, 0.8333, 0.2299], ["Si", 0.0, 0.0, 0.2299], ["Si", 0.1667, 0.3333, 0.2299], ["Si", 0.3333, 0.6667, 0.2299], ["Si", 0.3333, 0.1667, 0.2299], ["Si", 0.5, 0.5, 0.2299], ["Si", 0.6667, 0.8333, 0.2299], ["Si", 0.5, 1.0, 0.2299], ["Si", 0.6667, 0.3333, 0.2299], ["Si", 0.8333, 0.6667, 0.2299], ["Si", 0.8333, 0.1667, 0.2299], ["C", 0.1667, 0.6667, 0.2443], ["C", 0.3333, 0.0, 0.2443], ["C", 0.1667, 0.1667, 0.2443], ["C", 0.3333, 0.5, 0.2443], ["C", 0.5, 0.8333, 0.2443], ["C", 0.5, 0.3333, 0.2443], ["C", 0.6667, 0.6667, 0.2443], ["C", 0.8333, 0.0, 0.2443], ["C", 0.6667, 0.1667, 0.2443], ["C", 0.8333, 0.5, 0.2443], ["C", 0.0, 0.8333, 0.2443], ["C", 0.0, 0.3333, 0.2443], ["H", 0.1667, 0.6667, 0.2687], ["H", 0.3333, 0.0, 0.2687], ["H", 0.1667, 0.1667, 0.2687], ["H", 0.3333, 0.5, 0.2687], ["H", 0.5, 0.8333, 0.2687], ["H", 0.5, 0.3333, 0.2687], ["H", 0.6667, 0.6667, 0.2687], ["H", 0.8333, 0.0, 0.2687], ["H", 0.6667, 0.1667, 0.2687], ["H", 0.8333, 0.5, 0.2687], ["H", 0.0, 0.8333, 0.2687], ["H", 0.0, 0.3333, 0.2687], ["O", 0.1239, 0.9424, 0.8862], ["Al", 0.7616, 0.0828, 0.88], ["Dy", 0.1972, 0.0511, 0.934], ["O", 0.3092, 0.5262, 0.7741], ["Dy", 0.119, 0.6569, 0.9287], ["O", 0.9676, 0.435, 0.8409], ["O", 0.508, 0.5064, 0.9632], ["Al", 0.8859, 0.437, 0.8778], ["O", 0.6956, 0.8527, 0.6638], ["O", 0.3405, 0.3588, 0.7155], ["O", 0.7562, 0.0514, 0.8428], ["O", 0.15, 0.1138, 0.7727], ["Al", 0.6967, 0.9428, 0.7568], ["Dy", 0.5063, 0.8295, 0.6926], ["Dy", 0.8734, 0.5363, 0.8065], ["O", 0.4504, 0.6299, 0.7158], ["O", 0.6727, 0.5643, 0.7217], ["Al", 0.066, 0.8863, 0.8461], ["O", 0.0573, 0.438, 0.8949], ["O", 0.021, 0.5262, 0.6643], ["O", 0.9051, 0.727, 0.8404], ["O", 0.8195, 0.1561, 0.9594], ["Al", 0.7703, 0.7144, 0.7483], ["Dy", 0.6962, 0.5143, 0.9307], ["O", 0.1984, 0.2207, 0.9042], ["O", 0.7431, 0.4528, 0.8554], ["O", 0.2079, 0.3606, 0.9621], ["Al", 0.2696, 0.0651, 0.7555], ["O", 0.6797, 0.3447, 0.6612], ["O", 0.6512, 0.7616, 0.7677], ["O", 0.5226, 0.1503, 0.7103], ["Al", 0.2928, 0.9376, 0.8771], ["O", 0.746, 0.2453, 0.888], ["O", 0.4327, 0.164, 0.7753], ["O", 0.0696, 0.0474, 0.8362], ["Dy", 0.8386, 0.5418, 0.6946], ["O", 0.33, 0.8584, 0.7063], ["O", 0.3549, 0.3186, 0.8193], ["O", 0.2849, 0.7842, 0.8929], ["O", 0.0297, 0.1458, 0.712], ["Al", 0.0009, 0.0494, 0.7471], ["O", 0.475, 0.8196, 0.8259], ["O", 0.0042, 0.0199, 0.9599], ["O", 0.0984, 0.6132, 0.7832], ["O", 0.1301, 0.2839, 0.852], ["O", 0.9191, 0.0896, 0.8966], ["Al", 0.5084, 0.5107, 0.7016], ["Al", 0.0744, 0.1262, 0.874], ["O", 0.3217, 0.6532, 0.962], ["Al", 0.743, 0.6249, 0.8629], ["O", 0.6697, 0.3292, 0.9607], ["Al", 0.8526, 0.9552, 0.6921], ["Al", 0.3065, 0.4879, 0.7358], ["O", 0.9929, 0.0069, 0.6634], ["O", 0.1816, 0.8523, 0.6615], ["O", 0.3227, 0.1564, 0.6641], ["Dy", 0.0213, 0.2829, 0.9325], ["Dy", 0.4126, 0.9583, 0.8041], ["O", 0.3054, 0.5582, 0.8488], ["Al", 0.2092, 0.1964, 0.6922], ["Al", 0.0826, 0.725, 0.7557], ["O", 0.2376, 0.9057, 0.8383], ["Al", 0.6633, 0.1952, 0.683], ["O", 0.0779, 0.3046, 0.7958], ["Al", 0.494, 0.2916, 0.8061], ["Al", 0.1023, 0.4551, 0.774], ["O", 0.4466, 0.0892, 0.8917], ["Al", 0.3519, 0.0273, 0.6916], ["Dy", 0.999, 0.3276, 0.6944], ["O", 0.5293, 0.1876, 0.8328], ["O", 0.0095, 0.4751, 0.9606], ["Dy", 0.7941, 0.8789, 0.9302], ["O", 0.4731, 0.9709, 0.9649], ["O", 0.1589, 0.8398, 0.9601], ["O", 0.6478, 0.425, 0.7879], ["O", 0.843, 0.6805, 0.6611], ["O", 0.5136, 0.5078, 0.6628], ["O", 0.6436, 0.8196, 0.9641], ["Al", 0.1639, 0.2134, 0.8114], ["O", 0.9027, 0.5602, 0.9066], ["O", 0.2341, 0.0654, 0.7161], ["Dy", 0.8453, 0.1815, 0.8049], ["O", 0.6349, 0.9494, 0.9043], ["O", 0.8111, 0.1705, 0.6631], ["O", 0.3628, 0.1741, 0.9635], ["O", 0.6224, 0.0451, 0.7734], ["Dy", 0.6558, 0.2594, 0.7525], ["Dy", 0.3774, 0.4057, 0.8729], ["O", 0.5128, 0.0265, 0.662], ["O", 0.396, 0.5602, 0.9084], ["O", 0.8307, 0.6934, 0.9617], ["O", 0.8714, 0.0468, 0.771], ["O", 0.5418, 0.3675, 0.8942], ["O", 0.7124, 0.9707, 0.7163], ["O", 0.7997, 0.3207, 0.7104], ["O", 0.3108, 0.6763, 0.6632], ["O", 0.1247, 0.4432, 0.7329], ["O", 0.8913, 0.8751, 0.726], ["Al", 0.3689, 0.5285, 0.9472], ["O", 0.7421, 0.7036, 0.8985], ["Dy", 0.4782, 0.6364, 0.8071], ["Dy", 0.5976, 0.1205, 0.9338], ["Al", 0.1239, 0.4442, 0.8563], ["O", 0.5785, 0.6003, 0.8477], ["O", 0.0548, 0.6663, 0.7165], ["O", 0.1687, 0.3141, 0.6644], ["Dy", 0.4634, 0.7526, 0.8767], ["Al", 0.5871, 0.2597, 0.8705], ["Al", 0.1807, 0.7161, 0.6853], ["O", 0.8696, 0.3594, 0.776], ["O", 0.9047, 0.6914, 0.7664], ["O", 0.2303, 0.8927, 0.7668]]}, "structure_after_r2scan": {"lattice_angstrom": [[9.228, 5.328, 0.0], [-9.228, 5.328, 0.0], [0.0, 0.0, 43.815]], "sites_fractional": [["Si", 0.0024, 0.5046, 0.6258], ["Si", 0.1675, 0.8377, 0.6246], ["Si", 0.9989, 0.0002, 0.6264], ["Si", 0.168, 0.3288, 0.6271], ["Si", 0.3271, 0.665, 0.6258], ["Si", 0.3322, 0.1655, 0.6261], ["Si", 0.5021, 0.5024, 0.6265], ["Si", 0.6739, 0.8353, 0.6262], ["Si", 0.501, 0.0033, 0.6243], ["Si", 0.6679, 0.3371, 0.6244], ["Si", 0.8354, 0.67, 0.6253], ["Si", 0.8283, 0.1657, 0.6256], ["C", 0.1656, 0.6691, 0.6106], ["C", 0.3348, 0.0022, 0.6107], ["C", 0.1668, 0.1652, 0.6115], ["C", 0.3322, 0.4996, 0.6127], ["C", 0.5011, 0.8328, 0.6131], ["C", 0.4988, 0.3339, 0.6119], ["C", 0.6673, 0.6678, 0.6112], ["C", 0.8344, 0.0028, 0.6113], ["C", 0.6663, 0.1688, 0.6103], ["C", 0.8354, 0.5022, 0.611], ["C", 0.001, 0.8365, 0.611], ["C", 0.0008, 0.3338, 0.6133], ["Si", 0.166, 0.6669, 0.5678], ["Si", 0.3335, 0.0007, 0.5678], ["Si", 0.1666, 0.1662, 0.5683], ["Si", 0.3329, 0.4996, 0.5687], ["Si", 0.5003, 0.8328, 0.5686], ["Si", 0.4994, 0.3332, 0.5684], ["Si", 0.6666, 0.6669, 0.5682], ["Si", 0.8336, 0.0004, 0.5682], ["Si", 0.6666, 0.167, 0.5676], ["Si", 0.834, 0.5006, 0.568], ["Si", 0.0002, 0.8341, 0.5681], ["Si", 0.0002, 0.3333, 0.5688], ["C", 0.1667, 0.5, 0.5537], ["C", 0.3333, 0.8333, 0.5537], ["C", 0.1667, 1.0, 0.5537], ["C", 0.3333, 0.3333, 0.5537], ["C", 0.5, 0.6667, 0.5537], ["C", 0.5, 0.1667, 0.5537], ["C", 0.6667, 0.5, 0.5537], ["C", 0.8333, 0.8333, 0.5537], ["C", 0.6667, 1.0, 0.5537], ["C", 0.8333, 0.3333, 0.5537], ["C", 0.0, 0.6667, 0.5537], ["C", 0.0, 0.1667, 0.5537], ["Si", 0.1667, 0.5, 0.5105], ["Si", 0.3333, 0.8333, 0.5105], ["Si", 0.1667, 1.0, 0.5105], ["Si", 0.3333, 0.3333, 0.5105], ["Si", 0.5, 0.6667, 0.5105], ["Si", 0.5, 0.1667, 0.5105], ["Si", 0.6667, 0.5, 0.5105], ["Si", 0.8333, 0.8333, 0.5105], ["Si", 0.6667, 1.0, 0.5105], ["Si", 0.8333, 0.3333, 0.5105], ["Si", 0.0, 0.6667, 0.5105], ["Si", 0.0, 0.1667, 0.5105], ["C", 0.1667, 0.6667, 0.4961], ["C", 0.3333, 0.0, 0.4961], ["C", 0.1667, 0.1667, 0.4961], ["C", 0.3333, 0.5, 0.4961], ["C", 0.5, 0.8333, 0.4961], ["C", 0.5, 0.3333, 0.4961], ["C", 0.6667, 0.6667, 0.4961], ["C", 0.8333, 0.0, 0.4961], ["C", 0.6667, 0.1667, 0.4961], ["C", 0.8333, 0.5, 0.4961], ["C", 0.0, 0.8333, 0.4961], ["C", 0.0, 0.3333, 0.4961], ["Si", 0.1667, 0.6667, 0.453], ["Si", 0.3333, 0.0, 0.453], ["Si", 0.1667, 0.1667, 0.453], ["Si", 0.3333, 0.5, 0.453], ["Si", 0.5, 0.8333, 0.453], ["Si", 0.5, 0.3333, 0.453], ["Si", 0.6667, 0.6667, 0.453], ["Si", 0.8333, 0.0, 0.453], ["Si", 0.6667, 0.1667, 0.453], ["Si", 0.8333, 0.5, 0.453], ["Si", 0.0, 0.8333, 0.453], ["Si", 0.0, 0.3333, 0.453], ["C", 1.0, 0.5, 0.4388], ["C", 0.1667, 0.8333, 0.4388], ["C", 0.0, 0.0, 0.4388], ["C", 0.1667, 0.3333, 0.4388], ["C", 0.3333, 0.6667, 0.4388], ["C", 0.3333, 0.1667, 0.4388], ["C", 0.5, 0.5, 0.4388], ["C", 0.6667, 0.8333, 0.4388], ["C", 0.5, 1.0, 0.4388], ["C", 0.6667, 0.3333, 0.4388], ["C", 0.8333, 0.6667, 0.4388], ["C", 0.8333, 0.1667, 0.4388], ["Si", 1.0, 0.5, 0.3956], ["Si", 0.1667, 0.8333, 0.3956], ["Si", 0.0, 0.0, 0.3956], ["Si", 0.1667, 0.3333, 0.3956], ["Si", 0.3333, 0.6667, 0.3956], ["Si", 0.3333, 0.1667, 0.3956], ["Si", 0.5, 0.5, 0.3956], ["Si", 0.6667, 0.8333, 0.3956], ["Si", 0.5, 1.0, 0.3956], ["Si", 0.6667, 0.3333, 0.3956], ["Si", 0.8333, 0.6667, 0.3956], ["Si", 0.8333, 0.1667, 0.3956], ["C", 0.1667, 0.6667, 0.3812], ["C", 0.3333, 0.0, 0.3812], ["C", 0.1667, 0.1667, 0.3812], ["C", 0.3333, 0.5, 0.3812], ["C", 0.5, 0.8333, 0.3812], ["C", 0.5, 0.3333, 0.3812], ["C", 0.6667, 0.6667, 0.3812], ["C", 0.8333, 0.0, 0.3812], ["C", 0.6667, 0.1667, 0.3812], ["C", 0.8333, 0.5, 0.3812], ["C", 0.0, 0.8333, 0.3812], ["C", 0.0, 0.3333, 0.3812], ["H", 0.1667, 0.6667, 0.3568], ["H", 0.3333, 0.0, 0.3568], ["H", 0.1667, 0.1667, 0.3568], ["H", 0.3333, 0.5, 0.3568], ["H", 0.5, 0.8333, 0.3568], ["H", 0.5, 0.3333, 0.3568], ["H", 0.6667, 0.6667, 0.3568], ["H", 0.8333, 0.0, 0.3568], ["H", 0.6667, 0.1667, 0.3568], ["H", 0.8333, 0.5, 0.3568], ["H", 0.0, 0.8333, 0.3568], ["H", 0.0, 0.3333, 0.3568], ["Si", 0.0006, 0.4967, 0.9979], ["Si", 0.1645, 0.8331, 0.9983], ["Si", 0.9996, 0.0008, 0.9992], ["Si", 0.1733, 0.3343, 0.0007], ["Si", 0.3317, 0.6658, 0.9997], ["Si", 0.3388, 0.1665, 0.9999], ["Si", 0.5036, 0.5001, 0.0019], ["Si", 0.6602, 0.8289, 0.0009], ["Si", 0.4914, 0.9907, 0.0015], ["Si", 0.6662, 0.3304, 0.9989], ["Si", 0.8326, 0.6703, 0.9984], ["Si", 0.8255, 0.1604, 0.9989], ["C", 0.1645, 0.6655, 0.0129], ["C", 0.3291, 0.9969, 0.0148], ["C", 0.1686, 0.1659, 0.0135], ["C", 0.3353, 0.5006, 0.0149], ["C", 0.496, 0.8287, 0.0156], ["C", 0.5027, 0.3331, 0.0146], ["C", 0.6675, 0.6663, 0.0151], ["C", 0.8315, 0.9982, 0.0135], ["C", 0.6628, 0.163, 0.0139], ["C", 0.8343, 0.5001, 0.0121], ["C", 0.9994, 0.8343, 0.0133], ["C", 0.9994, 0.3289, 0.0124], ["Si", 0.1662, 0.6669, 0.0567], ["Si", 0.3319, 0.999, 0.0574], ["Si", 0.1669, 0.1662, 0.0571], ["Si", 0.3338, 0.5004, 0.0578], ["Si", 0.4988, 0.832, 0.0579], ["Si", 0.5007, 0.3331, 0.0575], ["Si", 0.6671, 0.6666, 0.0577], ["Si", 0.8331, 0.9998, 0.057], ["Si", 0.666, 0.1661, 0.0572], ["Si", 0.8336, 0.5003, 0.0564], ["Si", 0.9999, 0.8335, 0.0568], ["Si", 0.9996, 0.3323, 0.0567], ["C", 0.1667, 0.5, 0.0717], ["C", 0.3333, 0.8333, 0.0717], ["C", 0.1667, 1.0, 0.0717], ["C", 0.3333, 0.3333, 0.0717], ["C", 0.5, 0.6667, 0.0717], ["C", 0.5, 0.1667, 0.0717], ["C", 0.6667, 0.5, 0.0717], ["C", 0.8333, 0.8333, 0.0717], ["C", 0.6667, 1.0, 0.0717], ["C", 0.8333, 0.3333, 0.0717], ["C", 0.0, 0.6667, 0.0717], ["C", 0.0, 0.1667, 0.0717], ["Si", 0.1667, 0.5, 0.1149], ["Si", 0.3333, 0.8333, 0.1149], ["Si", 0.1667, 1.0, 0.1149], ["Si", 0.3333, 0.3333, 0.1149], ["Si", 0.5, 0.6667, 0.1149], ["Si", 0.5, 0.1667, 0.1149], ["Si", 0.6667, 0.5, 0.1149], ["Si", 0.8333, 0.8333, 0.1149], ["Si", 0.6667, 1.0, 0.1149], ["Si", 0.8333, 0.3333, 0.1149], ["Si", 0.0, 0.6667, 0.1149], ["Si", 0.0, 0.1667, 0.1149], ["C", 0.1667, 0.6667, 0.1293], ["C", 0.3333, 0.0, 0.1293], ["C", 0.1667, 0.1667, 0.1293], ["C", 0.3333, 0.5, 0.1293], ["C", 0.5, 0.8333, 0.1293], ["C", 0.5, 0.3333, 0.1293], ["C", 0.6667, 0.6667, 0.1293], ["C", 0.8333, 0.0, 0.1293], ["C", 0.6667, 0.1667, 0.1293], ["C", 0.8333, 0.5, 0.1293], ["C", 0.0, 0.8333, 0.1293], ["C", 0.0, 0.3333, 0.1293], ["Si", 0.1667, 0.6667, 0.1724], ["Si", 0.3333, 0.0, 0.1724], ["Si", 0.1667, 0.1667, 0.1724], ["Si", 0.3333, 0.5, 0.1724], ["Si", 0.5, 0.8333, 0.1724], ["Si", 0.5, 0.3333, 0.1724], ["Si", 0.6667, 0.6667, 0.1724], ["Si", 0.8333, 0.0, 0.1724], ["Si", 0.6667, 0.1667, 0.1724], ["Si", 0.8333, 0.5, 0.1724], ["Si", 0.0, 0.8333, 0.1724], ["Si", 0.0, 0.3333, 0.1724], ["C", 1.0, 0.5, 0.1866], ["C", 0.1667, 0.8333, 0.1866], ["C", 0.0, 0.0, 0.1866], ["C", 0.1667, 0.3333, 0.1866], ["C", 0.3333, 0.6667, 0.1866], ["C", 0.3333, 0.1667, 0.1866], ["C", 0.5, 0.5, 0.1866], ["C", 0.6667, 0.8333, 0.1866], ["C", 0.5, 1.0, 0.1866], ["C", 0.6667, 0.3333, 0.1866], ["C", 0.8333, 0.6667, 0.1866], ["C", 0.8333, 0.1667, 0.1866], ["Si", 1.0, 0.5, 0.2299], ["Si", 0.1667, 0.8333, 0.2299], ["Si", 0.0, 0.0, 0.2299], ["Si", 0.1667, 0.3333, 0.2299], ["Si", 0.3333, 0.6667, 0.2299], ["Si", 0.3333, 0.1667, 0.2299], ["Si", 0.5, 0.5, 0.2299], ["Si", 0.6667, 0.8333, 0.2299], ["Si", 0.5, 1.0, 0.2299], ["Si", 0.6667, 0.3333, 0.2299], ["Si", 0.8333, 0.6667, 0.2299], ["Si", 0.8333, 0.1667, 0.2299], ["C", 0.1667, 0.6667, 0.2443], ["C", 0.3333, 0.0, 0.2443], ["C", 0.1667, 0.1667, 0.2443], ["C", 0.3333, 0.5, 0.2443], ["C", 0.5, 0.8333, 0.2443], ["C", 0.5, 0.3333, 0.2443], ["C", 0.6667, 0.6667, 0.2443], ["C", 0.8333, 0.0, 0.2443], ["C", 0.6667, 0.1667, 0.2443], ["C", 0.8333, 0.5, 0.2443], ["C", 0.0, 0.8333, 0.2443], ["C", 0.0, 0.3333, 0.2443], ["H", 0.1667, 0.6667, 0.2687], ["H", 0.3333, 0.0, 0.2687], ["H", 0.1667, 0.1667, 0.2687], ["H", 0.3333, 0.5, 0.2687], ["H", 0.5, 0.8333, 0.2687], ["H", 0.5, 0.3333, 0.2687], ["H", 0.6667, 0.6667, 0.2687], ["H", 0.8333, 0.0, 0.2687], ["H", 0.6667, 0.1667, 0.2687], ["H", 0.8333, 0.5, 0.2687], ["H", 0.0, 0.8333, 0.2687], ["H", 0.0, 0.3333, 0.2687], ["O", 0.1205, 0.8737, 0.8919], ["Al", 0.7657, 0.0747, 0.8828], ["Dy", 0.1895, 0.0397, 0.9325], ["O", 0.2968, 0.505, 0.7765], ["Dy", 0.099, 0.6609, 0.9253], ["O", 0.9674, 0.4338, 0.8408], ["O", 0.5029, 0.502, 0.9639], ["Al", 0.8753, 0.4242, 0.8765], ["O", 0.6939, 0.8473, 0.664], ["O", 0.3289, 0.3436, 0.7159], ["O", 0.8454, 0.0652, 0.8498], ["O", 0.1411, 0.0885, 0.7731], ["Al", 0.6879, 0.9219, 0.7568], ["Dy", 0.5001, 0.8146, 0.6925], ["Dy", 0.8635, 0.5187, 0.8065], ["O", 0.4374, 0.615, 0.7173], ["O", 0.6614, 0.5492, 0.7215], ["Al", 0.0671, 0.8666, 0.8509], ["O", 0.0487, 0.436, 0.8947], ["O", 0.0168, 0.52, 0.6643], ["O", 0.9024, 0.7108, 0.8425], ["O", 0.8123, 0.1567, 0.9606], ["Al", 0.7612, 0.6971, 0.7479], ["Dy", 0.6733, 0.4998, 0.931], ["O", 0.1855, 0.1767, 0.8967], ["O", 0.7291, 0.4315, 0.8539], ["O", 0.1994, 0.351, 0.9622], ["Al", 0.2611, 0.0416, 0.7552], ["O", 0.677, 0.3378, 0.6618], ["O", 0.6417, 0.7415, 0.7679], ["O", 0.5171, 0.1387, 0.7105], ["Al", 0.2975, 0.9036, 0.879], ["O", 0.7408, 0.2299, 0.886], ["O", 0.4238, 0.1375, 0.7754], ["O", 0.0758, 0.0307, 0.8394], ["Dy", 0.8315, 0.5307, 0.695], ["O", 0.3263, 0.8473, 0.7065], ["O", 0.3479, 0.2913, 0.8195], ["O", 0.2954, 0.7537, 0.8946], ["O", 0.0188, 0.131, 0.7127], ["Al", 0.9929, 0.0323, 0.7475], ["O", 0.4956, 0.8214, 0.8284], ["O", 0.0027, 0.0102, 0.9608], ["O", 0.0854, 0.5898, 0.7834], ["O", 0.1272, 0.2842, 0.8508], ["O", 0.9182, 0.0961, 0.9042], ["Al", 0.4955, 0.4964, 0.702], ["Al", 0.0323, 0.1201, 0.8702], ["O", 0.3236, 0.6466, 0.9623], ["Al", 0.7369, 0.6068, 0.8638], ["O", 0.6636, 0.3237, 0.961], ["Al", 0.849, 0.9464, 0.6922], ["Al", 0.2959, 0.4706, 0.7379], ["O", 0.9936, 0.0039, 0.6639], ["O", 0.1817, 0.8471, 0.662], ["O", 0.3184, 0.1489, 0.6643], ["Dy", 0.0094, 0.2934, 0.935], ["Dy", 0.4017, 0.9356, 0.8049], ["O", 0.3069, 0.551, 0.8488], ["Al", 0.198, 0.1802, 0.6919], ["Al", 0.0737, 0.7024, 0.7557], ["O", 0.2371, 0.8841, 0.8405], ["Al", 0.6588, 0.1866, 0.6832], ["O", 0.0616, 0.2702, 0.7952], ["Al", 0.4877, 0.2669, 0.8057], ["Al", 0.0817, 0.4253, 0.7754], ["O", 0.4455, 0.0666, 0.8913], ["Al", 0.3471, 0.0152, 0.6907], ["Dy", 0.9962, 0.3211, 0.6943], ["O", 0.5281, 0.1625, 0.8319], ["O", 0.0082, 0.4847, 0.9603], ["Dy", 0.7979, 0.8716, 0.9314], ["O", 0.4708, 0.9685, 0.9651], ["O", 0.1556, 0.8337, 0.9604], ["O", 0.6411, 0.3982, 0.787], ["O", 0.841, 0.6739, 0.6618], ["O", 0.5071, 0.5045, 0.6633], ["O", 0.6465, 0.8214, 0.9643], ["Al", 0.1574, 0.1893, 0.8114], ["O", 0.8763, 0.5424, 0.9047], ["O", 0.2265, 0.0496, 0.7159], ["Dy", 0.8311, 0.1499, 0.806], ["O", 0.6328, 0.9353, 0.9037], ["O", 0.8062, 0.1624, 0.6635], ["O", 0.3525, 0.1686, 0.963], ["O", 0.6156, 0.0227, 0.7747], ["Dy", 0.6504, 0.2362, 0.7531], ["Dy", 0.3602, 0.3731, 0.8718], ["O", 0.5076, 0.0195, 0.6623], ["O", 0.3854, 0.5249, 0.9087], ["O", 0.8249, 0.6823, 0.9611], ["O", 0.8608, 0.019, 0.7723], ["O", 0.5322, 0.3426, 0.8943], ["O", 0.7054, 0.958, 0.7169], ["O", 0.7947, 0.309, 0.7111], ["O", 0.3061, 0.6667, 0.6632], ["O", 0.1128, 0.4201, 0.7347], ["O", 0.8821, 0.8595, 0.7259], ["Al", 0.3597, 0.5156, 0.9476], ["O", 0.7229, 0.6919, 0.8984], ["Dy", 0.4727, 0.6241, 0.8086], ["Dy", 0.5933, 0.116, 0.934], ["Al", 0.1241, 0.4453, 0.8566], ["O", 0.5717, 0.5812, 0.8481], ["O", 0.0509, 0.649, 0.7164], ["O", 0.1639, 0.3062, 0.6647], ["Dy", 0.477, 0.7254, 0.8793], ["Al", 0.5775, 0.2369, 0.8698], ["Al", 0.1762, 0.7065, 0.6852], ["O", 0.8636, 0.3337, 0.7781], ["O", 0.8942, 0.6693, 0.7654], ["O", 0.2205, 0.8694, 0.7672]]}, "definitions": "The barrier for holes is the channel's valence edge less the insulator's, and that for electrons is the insulator's conduction edge less the channel's. By our own rule, the glass's valence edge passes over one filled level for every 20 anions, which in oxides usually puts it 0.2 to 0.7 eV under the highest, and with nitrogen can put it further. Its conduction edge passes over up to as many empty levels that are spread over fewer than ten atoms.", "run_times": ["r²SCAN and HSE06 on the channel's crystal in our DFT code (8 atoms): 8 s on 16 vCPUs (Intel Xeon).", "melt, quench and vibrations of the glass with PET-MAD, 6 runs (110 atoms): 1,160 to 1,350 s each on 4 vCPUs (Intel Xeon).", "r²SCAN relaxation of the glass in our DFT code, 6 runs (110 atoms): 170 to 516 s each on 16 vCPUs (Intel Xeon).", "levels of the glass in our DFT code, once with HSE06 and twice with dielectric-dependent PBE0, 6 runs (110 atoms): 285 to 752 s each on 16 vCPUs (Intel Xeon).", "melt and quench of the insulator on the channel with PET-MAD, 10 runs (280 atoms): 725 to 2,323 s each on 16 vCPUs (AMD EPYC, Intel Xeon).", "r²SCAN relaxation of the stack in our DFT code, 10 runs (376 atoms): 175 to 543 s each on 16 vCPUs (Intel Xeon)."]}